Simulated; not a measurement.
{"formula": "Al8SiO14", "space_group": "Pmc2_1", "property": "pair of antisites", "of": {"defect": "Al and Si on each other's sites", "charge": 0}, "method": {"name": "r²SCAN supercell, relaxed in a fixed cell", "program": "dft", "known_error": "It wasn't checked against measurement; in our tests larger cells changed it by up to 0.52 eV, and may change it by more where the two atoms aren't neighbours or leave their sites."}, "notes": ["Two nearby atoms of unlike elements, from among Al and Si, were exchanged in a supercell of 184 atoms that repeats every 9.7 Å, and all atoms were relaxed in the fixed cell.", "Only the neutral defect was calculated, though in a crystal with a gap a charged one may cost less.", "An element's sites are numbered in the order in which the structure lists them.", "The remaining notes are on the crystal's structure and ground state.", "The gap in r²SCAN is typically 20 to 30% too narrow, by our tests."], "caution": "Some of these results are doubtful; see the notes after them.", "values": {"energy_to_exchange_two_nearby_atoms_eV": -1.38}, "structure": {"cell": {"a": 2.938, "b": 7.688, "c": 22.99}, "sites": [["Al", "2a", 0, -0.003, 0], ["Al", "2a", 0, 0.0632, 0.1306], ["Al", "2a", 0, 0.1047, 0.7964], ["Al", "2a", 0, 0.4414, 0.6987], ["Al", "2a", 0, 0.4845, 0.825], ["Al", "2b", 0.5, 0.2684, 0.5858], ["Al", "2b", 0.5, 0.2302, 0.2442], ["Al", "2b", 0.5, 0.2459, 0.9108], ["Si", "2a", 0, 0.3737, 0.0292], ["O", "2a", 0, 0.1611, 0.8708], ["O", "2a", 0, 0.1587, 0.1964], ["O", "2a", 0, 0.2028, 0.5352], ["O", "2a", 0, 0.1802, 0.0597], ["O", "2a", 0, 0.3202, 0.7657], ["O", "2a", 0, 0.3447, 0.6295], ["O", "2a", 0, 0.3165, 0.2896], ["O", "2a", 0, 0.3426, 0.9605], ["O", "2b", 0.5, 0.0059, 0.2797], ["O", "2b", 0.5, 0.0523, 0.6199], ["O", "2b", 0.5, 0.0488, 0.964], ["O", "2b", 0.5, 0.4492, 0.8653], ["O", "2b", 0.5, 0.4409, 0.2008], ["O", "2b", 0.5, 0.4699, 0.0471]], "relaxed_in": "r²SCAN", "starting_structure": "a calculated one from the Materials Project"}, "ground_state": {"method": "r²SCAN", "program": "dft", "energy_above_hull_meV_per_atom": 104, "magnetic_order": "none"}, "notes_on_the_results": {"notes": ["The cheapest pair is Al4–Si (4.15 Å), whose exchange takes −1.38 eV. Since that is below zero, the crystal is lower with some atoms exchanged than in this order.", "The mean distance to the atoms that were nearest to each site goes from 1.75 to 1.64 Å with Si on Al4's site (4 O) and from 1.66 to 1.78 Å with Al on Si's site (4 O).", "The crystal's gap in r²SCAN is 4.04 eV, and the swap leaves no level deep in it, and no free electrons or holes. Its filled levels lie up to about 0.1 eV above the valence band.", "A learned potential (PET-OMat) gave DFT its first guesses, and found no other low minimum by pushing the atoms around this pair, leaving aside any in which it goes back. Also relaxed: Al2–Si (3.34 Å), 0.10 eV higher; Al5–Si (4.77 Å), 0.17 eV higher; Al3–Si (5.74 Å), 0.22 eV higher; Al3–Si (6.45 Å), 0.31 eV higher; Al1–Si (2.97 Å), 0.54 eV higher; Al7–Si (5.27 Å), 0.64 eV higher. Further pairs were relaxed only with that potential, which puts Al8–Si (3.25 Å) and Al6–Si (3.38 Å) higher, though it can misrank them."]}, "run_times": {"this_property": ["Choice of a supercell: 1 s on 16 vCPUs (Intel Xeon).", "The learned potential PET-OMat, relaxations of a supercell with an antisite pair (184 atoms, 9 defect positions): 2.3 min on 16 vCPUs (Intel Xeon).", "r²SCAN relaxation in a fixed cell, 8 runs (184 atoms, 4 k-points): from 21 s (6 steps) to 77 s (5 steps) on 16 vCPUs, summing to 6.2 min.", "r²SCAN single point, 16 runs (184 atoms): from 23 s (8 k-points) to 1.8 min (4 k-points, spin-polarised) on 16 vCPUs, summing to 18 min.", "r²SCAN single point, 2 runs (46 atoms): 72 s (32 k-points) and 1.8 min (16 k-points) on 4 vCPUs (Intel Xeon).", "Together these used 7.3 vCPU-hours.", "Its runs, timed or not, include those on the perfect crystal."]}}